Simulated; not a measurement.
{"formula": "YAl2N3", "space_group": "Cmc2_1", "property": "lattice thermal conductivity", "of": {"temperature_K": 300}, "method": {"name": "the phonons' Boltzmann equation with three-phonon, four-phonon and isotope scattering, and wave-like tunnelling between branches, on forces from r²SCAN", "program": "The DFT code, phono3py 4.13 and FourPhonon 1.3, with our own scripts for the force constants", "known_error": "In our test of r²SCAN near 300 K on 44 crystals that are bonded in three dimensions, it lay typically 13% above single crystals' measured values and 50% above polycrystals', and one in ten was off by a factor of 2."}, "notes": ["The crystal is taken as perfectly ordered, and any mixing of its elements on one kind of site, as in a solid solution, would usually lower the conductivity, and greatly if their masses differ widely.", "The conductivity is a mean over directions, for the perfect lattice as it is at 0 K, whether or not that survives to this temperature.", "The force constants were fitted to the forces in 118 randomly displaced supercells, with Born charges found by perturbation theory with r²SCAN.", "The strongest bonds set the cubic forces' share, which says little of a loosely held atom.", "The carriers' medians are weighted by the heat that each mode carries, and that of the free path needn't be the product of the other two. These medians follow whichever modes still carry the heat, so more scattering can raise them.", "Branches are counted from the lowest at each wavevector.", "The phonons' mesh has 810 wavevectors, and a listed mode's share of the heat is that of all its equivalent wavevectors together. The modes nearest Γ also stand for the longer waves that the mesh misses, so their shares, and those of the lowest frequencies, depend on the mesh.", "Tunnelling between branches is in the conductivity, and is left out of the shares of the heat and of the medians.", "The grains' walls are taken to scatter every phonon. The values by axis within one grain have the bulk crystal's tunnelling.", "An element's sites are numbered in the order in which the structure lists them.", "Wavevectors q are in the reciprocal axes of the conventional cell.", "The remaining notes are on the crystal's structure and ground state.", "The gap in r²SCAN is typically 20 to 30% too narrow, by our tests."], "structure": {"cell": {"a": 10.126, "b": 5.737, "c": 5.126}, "sites": [["Y", "4a", 0, 0.1934, 0], ["Al", "8b", 0.1756, 0.3348, 0.4737], ["N", "4a", 0, 0.2114, 0.5281], ["N", "8b", 0.1942, 0.3622, 0.1092]], "relaxed_in": "r²SCAN", "starting_structure": "a calculated one from the Materials Project"}, "values": {"conductivity_W_per_m_K": 19, "conductivity_by_axis_W_per_m_K": {"a": 16, "b": 19, "c": 22}, "isotopically_pure_conductivity_W_per_m_K": 19, "conductivity_in_100_nm_grains_W_per_m_K": 8.8, "conductivity_by_axis_within_one_100_nm_grain_W_per_m_K": {"a": 7.3, "b": 7.6, "c": 12}, "frequency_below_which_heat_is_carried_in_100_nm_grains_cm-1": {"50%": 117, "90%": 436}, "percent_of_heat_by_the_lowest_three_branches_in_100_nm_grains": 56, "lattice_thermal_diffusivity_mm2_per_s": 8.5, "isochoric_heat_capacity_MJ_per_m3_K": 2.26, "heat_carriers": {"median_free_path_nm": 150, "median_speed_km_per_s": 4.0, "median_lifetime_ps": 33, "percent_of_heat_capacity_that_carries_half_the_heat": 0.45}, "frequency_below_which_heat_is_carried_cm-1": {"50%": 74, "90%": 330}, "percent_of_heat_by_frequency_cm-1": {"0 to 50": 28, "50 to 100": 42, "100 to 150": 10, "150 to 200": 2, "200 to 250": 2, "250 to 300": 4, "300 to 350": 4, "350 to 400": 2, "400 to 450": 2, "over 450": 4}, "percent_of_heat_by_branch": {"1": 26, "2": 27, "3": 26, "4": 1, "5": 1, "6": 1, "7 to 36": 18}, "modes_that_carry_the_most_heat": [{"branch": 3, "at": "q = (0, 1/9, 0)", "equivalent_wavevectors": 2, "frequency_cm-1": 52, "speed_km_per_s": 7.7, "lifetime_ps": 140, "percent_of_heat": 5.2}, {"branch": 2, "at": "q = (0, 1/9, 0)", "equivalent_wavevectors": 2, "frequency_cm-1": 33, "speed_km_per_s": 5.0, "lifetime_ps": 270, "percent_of_heat": 4.1}, {"branch": 2, "at": "q = (0, 0, 1/9)", "equivalent_wavevectors": 2, "frequency_cm-1": 36, "speed_km_per_s": 4.8, "lifetime_ps": 210, "percent_of_heat": 3.5}, {"branch": 3, "at": "q = (1/5, 1/9, 1/9)", "equivalent_wavevectors": 8, "frequency_cm-1": 93, "speed_km_per_s": 6.9, "lifetime_ps": 33, "percent_of_heat": 3.2}, {"branch": 2, "at": "q = (1/5, 0, 0)", "equivalent_wavevectors": 2, "frequency_cm-1": 30, "speed_km_per_s": 4.4, "lifetime_ps": 220, "percent_of_heat": 2.8}, {"branch": 3, "at": "q = (1/5, 0, 0)", "equivalent_wavevectors": 2, "frequency_cm-1": 54, "speed_km_per_s": 7.9, "lifetime_ps": 65, "percent_of_heat": 2.6}, {"branch": 2, "at": "q = (1/5, 1/9, 0)", "equivalent_wavevectors": 4, "frequency_cm-1": 44, "speed_km_per_s": 4.5, "lifetime_ps": 110, "percent_of_heat": 2.6}, {"branch": 3, "at": "q = (1/5, 0, 1/9)", "equivalent_wavevectors": 4, "frequency_cm-1": 78, "speed_km_per_s": 7.4, "lifetime_ps": 40, "percent_of_heat": 2.5}], "heat_capacity_weighted_anharmonic_linewidth_percent_of_frequency": 0.76, "cubic_forces_at_classical_thermal_displacements_percent_of_harmonic": 13, "four_phonon_percent_of_heat_carrying_phonons_scattering": 4, "tunnelling_percent_of_conductivity": 1}, "ground_state": {"method": "r²SCAN", "program": "dft", "energy_above_hull_meV_per_atom": 99, "magnetic_order": "none"}, "notes_on_the_results": {"notes": ["The conductivity would be 5% higher without four-phonon scattering, and unchanged in the relaxation-time approximation.", "Our own correction for the longest sound waves, which phono3py's mesh samples poorly, gives 17% of the conductivity.", "By the fitted force constants, the lowest optical mode at Γ is 150 cm⁻¹, moving the atoms mostly along a, with 84% of its kinetic energy on Y and 10% on N; and the lowest mode of the waves that double the cell, at the zone-boundary point q = (1, 0, 0), is 66 cm⁻¹, with 51% of its kinetic energy on Y, 25% on N (21% on N2) and 24% on Al.", "A separate calculation of its harmonic spectrum, by frozen waves, found no imaginary mode at its own wavevectors."]}, "run_times": {"this_property": ["Drawing of randomly displaced supercells: 1 s on 4 vCPUs (Intel Xeon).", "r²SCAN single point, 54 runs: from 12 s (36 atoms, 12 k-points) to 25 s (48 atoms, 9 k-points) on 4 vCPUs (AMD EPYC), summing to 15 min.", "r²SCAN single point, 68 runs: from 6 s (36 atoms, 18 k-points) to 14 s (60 atoms, 6 k-points) on 16 vCPUs (AMD EPYC), summing to 11 min.", "r²SCAN DFPT permittivity and Born charges with their ground state (12 atoms, 96 k-points, further k-points of its own for the field's response): 8 s on 16 vCPUs (AMD EPYC).", "phono3py and FourPhonon, phonon Boltzmann transport with three-phonon scattering and randomly sampled four-phonon processes, after a fit of force constants to given forces (12 atoms, 810 three-phonon q-points): 4.1 min on 16 vCPUs (AMD EPYC).", "Together these used 4.9 vCPU-hours."]}}